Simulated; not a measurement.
{"formula": "K4Mg3F10", "space_group": "I4/mmm", "property": "electric field gradients and quadrupole couplings", "method": {"name": "r²SCAN", "program": "dft", "known_error": "In our tests on 74 crystals, 83 quadrupole couplings of various elements lay typically 10% from the measured ones, and within 25% four times in five, though small ones can be far off."}, "notes": ["The gradients are for atoms at rest. Vzz is the tensor's principal value of largest size. A coupling is the size of eQVzz/h, for the isotope's tabulated quadrupole moment Q (Stone, IAEA, INDC(NDS)-0833, 2021). A site's number counts its element's sites in the structure's order.", "The remaining notes are on the crystal's structure and ground state.", "The gap of a halide in r²SCAN is typically 25 to 35% too narrow, by our tests."], "structure": {"cell": {"a": 3.974, "c": 29.021}, "sites": [["K", "4e", 0, 0, 0.2965], ["K", "4e", 0, 0, 0.4316], ["Mg", "2a", 0, 0, 0], ["Mg", "4e", 0, 0, 0.1376], ["F", "4c", 0, 0.5, 0], ["F", "4e", 0, 0, 0.0687], ["F", "4e", 0, 0, 0.2061], ["F", "8g", 0, 0.5, 0.137]], "relaxed_in": "r²SCAN", "starting_structure": "a calculated one from the Alexandria database"}, "values": {"sites": {"K1": {"Vzz_1e21_V_per_m2": -0.75, "asymmetry": 0.0, "isotope": "39K", "quadrupole_coupling_size_MHz": 1.1, "highest_NQR_line_MHz": 0.548}, "K2": {"Vzz_1e21_V_per_m2": 0.082, "asymmetry": 0.0, "isotope": "39K", "quadrupole_coupling_size_MHz": 0.12, "highest_NQR_line_MHz": 0.06}, "Mg1": {"Vzz_1e21_V_per_m2": 0.057, "asymmetry": 0.0, "Vzz_axis": "along c (towards a neighbouring F)", "isotope": "25Mg", "quadrupole_coupling_size_MHz": 0.273, "highest_NQR_line_MHz": 0.082}, "Mg2": {"Vzz_1e21_V_per_m2": -0.163, "asymmetry": 0.0, "Vzz_axis": "along c (towards a neighbouring F)", "isotope": "25Mg", "quadrupole_coupling_size_MHz": 0.786, "highest_NQR_line_MHz": 0.236}, "F1": {"Vzz_1e21_V_per_m2": 4.48, "asymmetry": 0.0}, "F2": {"Vzz_1e21_V_per_m2": 4.52, "asymmetry": 0.0}, "F3": {"Vzz_1e21_V_per_m2": 1.9, "asymmetry": 0.0}, "F4": {"Vzz_1e21_V_per_m2": 4.36, "asymmetry": 0.04}}}, "ground_state": {"method": "r²SCAN", "program": "dft", "energy_above_hull_meV_per_atom": 0, "magnetic_order": "none"}, "run_times": {"this_property": ["r²SCAN single point with electric field gradients (17 atoms, 200 k-points): 17 s on 4 vCPUs (Intel Xeon)."]}}